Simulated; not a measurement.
{"formula": "Sr2LaGaO", "space_group": "P4/mmm", "property": "Bader charges", "method": {"name": "r²SCAN+rVV10, with Bader's analysis of the density", "program": "our DFT code", "known_error": "In our tests on over 100 crystals, our DFT code's and VASP's mean charges of an element differed by 0.01 e in the median, and by about 0.3 e at most, in perchlorates, where our DFT code's match a calculation with all the electrons."}, "notes": ["A Bader charge is not an oxidation state: in a salt it's usually smaller, and in an alloy it also counts how the atoms share the space.", "Our own script averages the atoms' charges, and gives any maximum of the density on a bond between two like atoms of a non-metal or metalloid to those atoms.", "Electrons between the atoms, as in an electride, count as an atom's unless the density has a maximum there."], "values": {"mean_charges_e": {"Sr": 1.25, "La": 1.26, "Ga": -2.26, "O": -1.51}, "mean_basin_volumes_Å3": {"Sr": 20.2, "La": 27.1, "Ga": 46.6, "O": 14.5}}, "structure": {"cell": {"a": 5.025, "c": 5.09}, "sites": [["Sr", "2e", 0, 0.5, 0.5], ["La", "1a", 0, 0, 0], ["Ga", "1c", 0.5, 0.5, 0], ["O", "1b", 0, 0, 0.5]], "relaxed_in": "r²SCAN+rVV10", "starting_structure": "a calculated one from the Alexandria database"}, "ground_state": {"method": "r²SCAN+rVV10", "program": "our DFT code", "energy_above_hull_meV_per_atom": 50, "magnetic_order": "none"}, "run_times": {"this_property": ["Our DFT code, r²SCAN+rVV10 single point with Bader charges (5 atoms, 686 k-points): 25 s on 4 vCPUs (Intel Xeon)."]}}